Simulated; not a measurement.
{"material": "amorphous Mg₀.₈Nb₀.₂O₁.₁₁N₀.₁₂ on GaN", "family": "amorphous insulators on GaN and silicon carbide", "design": {"channel": "GaN", "host": "Mg", "guest": "Nb", "share": 0.2, "nitrogen": 0.1}, "what": "one cell of amorphous Mg₀.₈Nb₀.₂O₁.₁₁N₀.₁₂", "formula": "Mg44Nb11N7O61", "method": "Quenched from the melt with the learned potential PET-MAD, which also gave the vibrations, and relaxed with its cell in r²SCAN (our DFT code). The gap with vibrations is from one snapshot, so its difference from the gap at rest is noisy. A gap is at Γ. It passes over one filled level for every 20 anions, and up to as many empty ones that are spread over fewer than ten atoms. The optical permittivity is from r²SCAN in VASP.", "check_against_measurements": {"summary": "Barriers for holes were compared with 18 photoemission values from three groups, mostly of simple oxides on GaN. A change of insulator within one group's values was 0.63 eV off, against 1.03 eV for predicting no change, but among the metal oxides alone it was hardly better than predicting no change. Barriers for electrons failed the same check (1.6 eV off, no better than no change), and oxynitrides, the interface's own dipole and the other properties are unchecked.", "properties": {"barrier for holes": {"bar": "missed, with an error in a change of 0.63 eV, where 0.5 was allowed and predicting no change gives 1.03", "least_change_taken_as_resolved": "0.65 eV"}}, "failed": {"barrier for electrons": "an error in a change of 1.63 eV, against a bar of 0.50 and 1.60 for predicting no change"}}, "known_limit": "Against 12 measured cases on GaN and SiC, ten of this method's conduction edges were within about 0.8 eV, as often high as low. MgO's was about 3 eV too low, and that of an oxide of Al and Ti 1.5 eV too high. So a change in the barrier for electrons between insulators was no better than predicting none.", "caveats": ["By our own rule, a cell is partly crystallised if its cations' strongest Bragg peak is over half a perfect crystal's. Glassy ones have 0.15 to 0.4 of it, and some lie between.", "The hybrid's gaps of these glasses can miss those of real films by about 2 eV either way. Silica's is 9.9 eV against a measured 8.9 (Afanas'ev and Stesmans, 2000), and MgO's barriers on GaN are 2.3 eV for holes and 0.1 for electrons, against a measured 1.2 and 2.8 (Supardan and colleagues, 2019)."], "quench_ps": 15.0, "partly_crystallised": false, "density_g_cm3": 3.521, "optical_permittivity_zz": 3.515, "gap_ev": {"r2scan": 3.687, "hse06": 4.69, "dielectric_dependent_pbe0": 5.749, "dielectric_dependent_pbe0_with_vibrations": 5.354}, "cations": {"Mg": {"anions_around": 4.682, "median_bond_angstrom": 2.041}, "Nb": {"anions_around": 5.455, "median_bond_angstrom": 1.977}}, "largest_force_left_ev_angstrom": 0.031, "structure_from_learned_potential": {"lattice_angstrom": [[11.363, 0.0, 0.0], [0.0, 11.363, 0.0], [0.0, 0.0, 11.363]], "sites_fractional": [["Nb", 0.6261, 0.9337, 0.8855], ["O", 0.5545, 0.8386, 0.6416], ["Nb", 0.5228, 0.2316, 0.1989], ["O", 0.6056, 0.2415, 0.6603], ["Mg", 0.3254, 0.487, 0.8341], ["O", 0.923, 0.0826, 0.6536], ["O", 0.8198, 0.1063, 0.1751], ["Mg", 0.2681, 0.1419, 0.1923], ["Mg", 0.9644, 0.625, 0.9859], ["O", 0.8866, 0.7754, 0.0047], ["Nb", 0.2911, 0.2197, 0.4739], ["O", 0.0329, 0.5467, 0.1334], ["Mg", 0.2102, 0.7586, 0.575], ["Mg", 0.6408, 0.5864, 0.8507], ["O", 0.3167, 0.9686, 0.1981], ["Mg", 0.9163, 0.8544, 0.8575], ["O", 0.996, 0.2311, 0.2653], ["Nb", 0.2038, 0.7834, 0.8788], ["O", 0.7512, 0.6178, 0.7175], ["Mg", 0.9771, 0.5516, 0.472], ["O", 0.6314, 0.688, 0.4817], ["O", 0.7628, 0.8983, 0.781], ["O", 0.2133, 0.4466, 0.7049], ["Mg", 0.8756, 0.9235, 0.0918], ["O", 0.8368, 0.8821, 0.2674], ["O", 0.7914, 0.5472, 0.9769], ["Mg", 0.6937, 0.447, 0.3479], ["Nb", 0.1227, 0.0666, 0.9062], ["N", 0.3097, 0.7981, 0.7321], ["N", 0.1688, 0.8134, 0.3151], ["O", 0.1372, 0.7303, 0.036], ["Mg", 0.0815, 0.0336, 0.6044], ["Mg", 0.885, 0.5741, 0.2434], ["O", 0.5289, 0.5575, 0.0156], ["O", 0.2916, 0.5583, 0.2094], ["O", 0.446, 0.3849, 0.149], ["Mg", 0.9224, 0.2733, 0.6211], ["Mg", 0.8202, 0.244, 0.2896], ["O", 0.171, 0.0322, 0.7474], ["O", 0.1559, 0.1336, 0.0607], ["Mg", 0.1308, 0.6342, 0.2788], ["O", 0.0003, 0.5191, 0.8555], ["Mg", 0.7016, 0.1172, 0.0513], ["Nb", 0.4412, 0.7145, 0.6696], ["O", 0.8709, 0.2845, 0.7915], ["Nb", 0.2681, 0.9398, 0.3706], ["Mg", 0.5376, 0.3811, 0.9682], ["O", 0.8113, 0.5687, 0.4106], ["Mg", 0.0237, 0.1673, 0.4157], ["O", 0.545, 0.5337, 0.3017], ["Mg", 0.2521, 0.5141, 0.5513], ["O", 0.9681, 0.7054, 0.3357], ["Mg", 0.2081, 0.5747, 0.0488], ["Mg", 0.5752, 0.9095, 0.4793], ["O", 0.6388, 0.2769, 0.3189], ["O", 0.7147, 0.9407, 0.0235], ["O", 0.4524, 0.731, 0.1598], ["N", 0.3175, 0.3808, 0.46], ["O", 0.9665, 0.3223, 0.0537], ["Mg", 0.3263, 0.982, 0.6878], ["Mg", 0.2883, 0.2799, 0.9782], ["O", 0.8302, 0.4095, 0.2303], ["O", 0.0307, 0.954, 0.1799], ["O", 0.4746, 0.0214, 0.82], ["O", 0.0609, 0.4754, 0.3406], ["Mg", 0.831, 0.0181, 0.5242], ["Mg", 0.3886, 0.0229, 0.9813], ["O", 0.1978, 0.3213, 0.1916], ["N", 0.2328, 0.9321, 0.9512], ["O", 0.744, 0.67, 0.2109], ["Mg", 0.4886, 0.9025, 0.197], ["Nb", 0.046, 0.3781, 0.2004], ["O", 0.2018, 0.1016, 0.3597], ["Mg", 0.1825, 0.8778, 0.1238], ["Mg", 0.7592, 0.5337, 0.5708], ["Mg", 0.7954, 0.3944, 0.0608], ["N", 0.3527, 0.1637, 0.6157], ["O", 0.4178, 0.3238, 0.8484], ["O", 0.153, 0.2334, 0.8564], ["O", 0.6173, 0.7528, 0.899], ["Nb", 0.7397, 0.7426, 0.367], ["O", 0.994, 0.9934, 0.4414], ["O", 0.2143, 0.9286, 0.5373], ["Mg", 0.062, 0.3707, 0.9124], ["Mg", 0.3217, 0.3933, 0.2815], ["O", 0.6755, 0.05, 0.4542], ["Mg", 0.4643, 0.7356, 0.9802], ["Mg", 0.5545, 0.4088, 0.6839], ["O", 0.4976, 0.9027, 0.0128], ["O", 0.9207, 0.458, 0.6136], ["O", 0.1203, 0.2159, 0.5521], ["Mg", 0.8403, 0.4745, 0.803], ["O", 0.8041, 0.8369, 0.5019], ["N", 0.3695, 0.6558, 0.5344], ["O", 0.4209, 0.916, 0.4072], ["O", 0.0605, 0.7742, 0.7978], ["O", 0.1118, 0.6212, 0.5552], ["O", 0.694, 0.1081, 0.8761], ["O", 0.2198, 0.4327, 0.9657], ["O", 0.5762, 0.0735, 0.1869], ["Mg", 0.6624, 0.221, 0.4965], ["Mg", 0.8627, 0.1006, 0.8102], ["Mg", 0.7035, 0.2597, 0.7973], ["Mg", 0.0607, 0.5372, 0.7005], ["O", 0.3977, 0.1743, 0.0674], ["O", 0.8515, 0.222, 0.4642], ["O", 0.3176, 0.6536, 0.9238], ["O", 0.6211, 0.4416, 0.5223], ["N", 0.9642, 0.0254, 0.9373], ["O", 0.6466, 0.2848, 0.0688], ["O", 0.6531, 0.4146, 0.8334], ["Mg", 0.7358, 0.7039, 0.0398], ["Mg", 0.7238, 0.778, 0.6545], ["O", 0.3968, 0.2137, 0.3112], ["Nb", 0.9961, 0.8737, 0.3241], ["Mg", 0.2137, 0.2706, 0.7023], ["Mg", 0.5086, 0.5643, 0.4653], ["Mg", 0.4733, 0.1806, 0.7488], ["Mg", 0.7109, 0.0074, 0.284], ["Nb", 0.4596, 0.5699, 0.1692], ["Mg", 0.9847, 0.1362, 0.1139], ["O", 0.4809, 0.5657, 0.7472], ["O", 0.6215, 0.8535, 0.3135]]}, "structure_after_r2scan": {"lattice_angstrom": [[11.488, 0.209, 0.183], [0.209, 11.451, 0.137], [0.183, 0.137, 11.357]], "sites_fractional": [["Nb", 0.6309, 0.9494, 0.8925], ["O", 0.5255, 0.8144, 0.6638], ["Nb", 0.522, 0.2299, 0.2225], ["O", 0.6033, 0.2501, 0.651], ["Mg", 0.3326, 0.4616, 0.814], ["O", 0.9257, 0.9858, 0.6916], ["O", 0.8157, 0.1058, 0.1867], ["Mg", 0.269, 0.148, 0.1973], ["Mg", 0.9467, 0.6196, 0.9514], ["O", 0.8845, 0.7767, 0.982], ["Nb", 0.2765, 0.2201, 0.4732], ["O", 0.0297, 0.5309, 0.091], ["Mg", 0.2092, 0.7647, 0.5459], ["Mg", 0.6369, 0.5638, 0.8781], ["O", 0.3206, 0.9692, 0.2067], ["Mg", 0.9228, 0.8687, 0.8349], ["O", 0.9935, 0.2253, 0.2587], ["Nb", 0.2106, 0.796, 0.8767], ["O", 0.731, 0.5908, 0.7244], ["Mg", 0.9904, 0.5721, 0.4466], ["O", 0.6559, 0.7194, 0.4944], ["O", 0.7387, 0.891, 0.7756], ["O", 0.2084, 0.4339, 0.6994], ["Mg", 0.8826, 0.9077, 0.088], ["O", 0.8359, 0.8786, 0.263], ["O", 0.783, 0.5494, 0.9775], ["Mg", 0.6981, 0.4509, 0.3536], ["Nb", 0.1233, 0.0798, 0.916], ["N", 0.2733, 0.8151, 0.7161], ["N", 0.1735, 0.8235, 0.3593], ["O", 0.1837, 0.7491, 0.0699], ["Mg", 0.0667, 0.0338, 0.6077], ["Mg", 0.8985, 0.5737, 0.2248], ["O", 0.5244, 0.5327, 0.0239], ["O", 0.2902, 0.5667, 0.2061], ["O", 0.4412, 0.3856, 0.194], ["Mg", 0.9287, 0.3067, 0.5844], ["Mg", 0.8177, 0.2447, 0.2883], ["O", 0.1502, 0.0737, 0.7466], ["O", 0.153, 0.1048, 0.0827], ["Mg", 0.1708, 0.6928, 0.2436], ["O", 0.9852, 0.5036, 0.8339], ["Mg", 0.7039, 0.1162, 0.0636], ["Nb", 0.4089, 0.7059, 0.6973], ["O", 0.8672, 0.2686, 0.7448], ["Nb", 0.2718, 0.9523, 0.3785], ["Mg", 0.5381, 0.3581, 0.9671], ["O", 0.8171, 0.5831, 0.391], ["Mg", 0.0178, 0.158, 0.4098], ["O", 0.5593, 0.5551, 0.3054], ["Mg", 0.2575, 0.5119, 0.5501], ["O", 0.0026, 0.6957, 0.2966], ["Mg", 0.1998, 0.5789, 0.0505], ["Mg", 0.5719, 0.8834, 0.4913], ["O", 0.6379, 0.2689, 0.3349], ["O", 0.7159, 0.9383, 0.0321], ["O", 0.4589, 0.7267, 0.1574], ["N", 0.2798, 0.3766, 0.4461], ["O", 0.956, 0.315, 0.0429], ["Mg", 0.2972, 0.9966, 0.6793], ["Mg", 0.291, 0.2969, 0.9922], ["O", 0.8257, 0.4101, 0.2252], ["O", 0.0264, 0.9413, 0.1909], ["O", 0.4984, 0.0452, 0.8279], ["O", 0.0393, 0.461, 0.3185], ["Mg", 0.8382, 0.9562, 0.5494], ["Mg", 0.3965, 0.0426, 0.9785], ["O", 0.1939, 0.3224, 0.164], ["N", 0.2442, 0.9499, 0.9329], ["O", 0.7571, 0.6781, 0.1954], ["Mg", 0.494, 0.9037, 0.1949], ["Nb", 0.0334, 0.3703, 0.1853], ["O", 0.1922, 0.1126, 0.3577], ["Mg", 0.1862, 0.9187, 0.1141], ["Mg", 0.7668, 0.5685, 0.5586], ["Mg", 0.786, 0.3948, 0.0586], ["N", 0.3371, 0.1716, 0.6197], ["O", 0.4182, 0.3125, 0.8589], ["O", 0.1604, 0.2462, 0.8853], ["O", 0.6152, 0.7431, 0.901], ["Nb", 0.7509, 0.7476, 0.3451], ["O", 0.9865, 0.993, 0.4487], ["O", 0.2085, 0.9551, 0.5417], ["Mg", 0.0729, 0.3928, 0.9246], ["Mg", 0.2846, 0.4072, 0.2741], ["O", 0.6905, 0.0161, 0.4768], ["Mg", 0.4644, 0.7486, 0.9851], ["Mg", 0.5847, 0.4267, 0.678], ["O", 0.498, 0.9116, 0.0133], ["O", 0.9222, 0.4791, 0.5926], ["O", 0.0926, 0.2156, 0.554], ["Mg", 0.8354, 0.4556, 0.7829], ["O", 0.8717, 0.8024, 0.462], ["N", 0.3714, 0.6492, 0.5513], ["O", 0.4175, 0.9129, 0.4275], ["O", 0.0631, 0.7518, 0.8353], ["O", 0.1179, 0.6226, 0.5456], ["O", 0.7143, 0.1073, 0.8845], ["O", 0.2322, 0.4542, 0.9532], ["O", 0.5764, 0.0717, 0.1985], ["Mg", 0.6785, 0.1926, 0.5027], ["Mg", 0.8819, 0.1058, 0.8084], ["Mg", 0.7032, 0.2445, 0.7825], ["Mg", 0.0594, 0.533, 0.6849], ["O", 0.3978, 0.1846, 0.0791], ["O", 0.8489, 0.2254, 0.4614], ["O", 0.3409, 0.6823, 0.8904], ["O", 0.635, 0.4721, 0.5197], ["N", 0.9705, 0.0296, 0.947], ["O", 0.6402, 0.2815, 0.0846], ["O", 0.6623, 0.3944, 0.8433], ["Mg", 0.7362, 0.714, 0.0282], ["Mg", 0.6727, 0.749, 0.7258], ["O", 0.3968, 0.1915, 0.3312], ["Nb", 0.995, 0.8623, 0.3404], ["Mg", 0.1884, 0.2554, 0.7086], ["Mg", 0.5301, 0.6032, 0.4715], ["Mg", 0.4641, 0.1951, 0.7358], ["Mg", 0.7116, 0.0045, 0.2945], ["Nb", 0.4641, 0.5646, 0.1767], ["Mg", 0.9794, 0.1187, 0.1258], ["O", 0.4768, 0.5492, 0.7543], ["O", 0.6188, 0.8526, 0.3113]]}, "run_times": ["r²SCAN and HSE06 on the channel's crystal in our DFT code (4 atoms): 11 s on 16 vCPUs (Intel Xeon).", "melt, quench and vibrations of the glass with PET-MAD, 6 runs (123 atoms): 2,647 to 3,826 s each on 4 vCPUs (AMD EPYC).", "r²SCAN relaxation of the glass in our DFT code, 6 runs (123 atoms): 185 to 620 s each on 16 vCPUs (AMD EPYC).", "levels of the glass in our DFT code, once with HSE06 and twice with dielectric-dependent PBE0, 6 runs (123 atoms): 442 to 707 s each on 16 vCPUs (AMD EPYC, Intel Xeon).", "melt and quench of the insulator on the channel with PET-MAD, 10 runs (311 atoms): 907 to 1,998 s each on 16 vCPUs (AMD EPYC, Intel Xeon).", "r²SCAN relaxation of the stack in our DFT code, 10 runs (401 atoms): 403 to 1,127 s each on 16 vCPUs (AMD EPYC, Intel Xeon)."]}